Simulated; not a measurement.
{"formula": "LaTiNbO6", "space_group": "C2", "property": "Seebeck coefficient against doping and temperature", "of": {"carriers": "electrons"}, "method": {"name": "Boltzmann equation at a constant relaxation time, on r²SCAN's bands with spin–orbit coupling", "program": "The DFT code and BoltzTraP2 26.3.1", "known_error": "In our only tests with gaps over 1 eV in r²SCAN, on three oxides and TiCoSb, whose gaps reach 2.2 eV, it fell short of all 14 measured coefficients, typically by a third."}, "notes": ["BoltzTraP2 interpolated the bands from 117 k-points that symmetry leaves distinct, and misses further points near the edges by about 3 meV.", "Each mass is that of one parabolic band with as many electrons and the same conductivity or Seebeck coefficient.", "The values without an axis are for grains of all orientations side by side. In so low a symmetry the axes are the conductivity's principal ones, which are found anew at each doping and temperature.", "While one sign of carrier conducts, the coefficient depends on how the relaxation time changes with energy, and not on its length. The second set of values has scattering in proportion to the density of states, which in doped crystals missed measurements by more, nearly always falling short, and sometimes had the wrong sign.", "Doping only moves the Fermi level in the static crystal's bands, which is crude at 10²¹ per cm³. Phonon drag and polarons are left out, and whether the crystal can be so doped or so heated isn't calculated.", "The remaining notes are on the crystal's structure and ground state.", "In a wide-gap oxide of Ti, V, Nb, Ta, Mo or W, the gap in r²SCAN is typically 0 to 15% below the measured edge of absorption, by our tests."], "caution": "Some of these results are doubtful; see the notes after them.", "values": {"net_doping_per_cm3": [1e+18, 1e+19, 1e+20, 1e+21], "seebeck_coefficient_microvolt_per_K": {"300 K": [-726, -527, -331, -149], "600 K": [-805, -607, -409, -214], "900 K": [-843, -645, -446, -249]}, "seebeck_coefficient_with_scattering_by_density_of_states_microvolt_per_K": {"300 K": [-657, -459, -263, -89], "600 K": [-757, -558, -361, -171], "900 K": [-811, -612, -414, -220]}, "seebeck_coefficient_by_axis_microvolt_per_K": {"best conducting": {"300 K": [-753, -555, -358, -172], "600 K": [-817, -618, -420, -222], "900 K": [-844, -646, -448, -248]}, "second": {"300 K": [-684, -486, -288, -118], "600 K": [-780, -582, -384, -189], "900 K": [-855, -657, -459, -268]}, "third": {"300 K": [-700, -502, -304, -101], "600 K": [-788, -590, -392, -205], "900 K": [-824, -625, -427, -231]}}, "conductivity_over_relaxation_time_1e18_per_ohm_m_s": {"300 K": [0.0047, 0.047, 0.46, 3.8], "600 K": [0.0029, 0.029, 0.28, 2.6], "900 K": [0.0021, 0.021, 0.2, 1.9]}, "conductivity_over_relaxation_time_by_axis_1e18_per_ohm_m_s": {"best conducting": {"300 K": [0.0079, 0.078, 0.78, 7.2], "600 K": [0.0056, 0.056, 0.55, 5.2], "900 K": [0.0041, 0.041, 0.41, 3.9]}, "second": {"300 K": [0.0033, 0.032, 0.31, 2.2], "600 K": [0.0015, 0.015, 0.15, 1.3], "900 K": [0.0011, 0.011, 0.11, 0.98]}, "third": {"300 K": [0.0031, 0.031, 0.3, 2.1], "600 K": [0.0015, 0.015, 0.15, 1.2], "900 K": [0.00097, 0.0097, 0.096, 0.87]}}, "fermi_level_above_the_conduction_band_bottom_eV": {"300 K": [-0.16, -0.1, -0.04, 0.03], "600 K": [-0.38, -0.27, -0.15, -0.02], "900 K": [-0.63, -0.45, -0.27, -0.08]}, "conductivity_mass_in_electron_masses": {"300 K": [6.0, 6.0, 6.1, 7.4], "600 K": [9.9, 9.9, 10, 11], "900 K": [14, 14, 14, 15]}, "seebeck_mass_in_electron_masses": {"300 K": [6.0, 6.0, 6.0, 6.0], "600 K": [5.6, 5.6, 5.6, 5.4], "900 K": [5.0, 5.0, 5.0, 4.8]}, "highest_power_factor_over_relaxation_time_1e10_W_per_m_K2_s": {"300 K": 8.6, "600 K": 12, "900 K": 12}, "doping_at_that_power_factor_per_cm3": {"300 K": 7e+20, "600 K": 1e+21, "900 K": 1e+21}, "seebeck_coefficient_at_that_power_factor_microvolt_per_K": {"300 K": -171, "600 K": -214, "900 K": -249}, "gap_of_these_bands_eV": 3.73}, "structure": {"cell": {"a": 11.191, "b": 8.858, "c": 5.273, "beta": 115.06}, "sites": [["La", "2a", 0, 0, 0], ["La", "2b", 0, 0.3796, 0.5], ["Ti", "4c", 0.236, 0.6059, 0.2023], ["Nb", "4c", 0.2304, 0.77, 0.6955], ["O", "4c", 0.1411, 0.6063, 0.7931], ["O", "4c", 0.1406, 0.1498, 0.4041], ["O", "4c", 0.141, 0.2279, 0.9029], ["O", "4c", 0.1406, 0.7678, 0.2865], ["O", "4c", 0.1404, 0.9343, 0.7724], ["O", "4c", 0.1462, 0.4467, 0.2785]], "relaxed_in": "r²SCAN", "starting_structure": "a calculated one from the Materials Project"}, "ground_state": {"method": "r²SCAN", "program": "dft", "energy_above_hull_meV_per_atom": 14, "magnetic_order": "none"}, "notes_on_the_results": {"notes": ["The electrons are so heavy that they may hop rather than move in bands, which the calculation assumes.", "The bands have a gap of 3.73 eV, against a gap of 3.74 eV without spin–orbit coupling. r²SCAN puts empty f bands too low and filled ones too high, so these results would be unreliable if the narrow f bands of La lay near a band edge, which this calculation doesn't tell.", "Within 0.3 eV of their bottom, the conduction bands have minima at the zone-boundary point k = (0.5, 0.5, −0.5) (2 valleys), at the zone-boundary point k = (0, 0, 0.5) (one valley, 0.08 eV higher) and at the zone-boundary point k = (0.5, 0.5, −0.5) (one valley, 0.26 eV higher). Here k is in the reciprocal axes of the conventional cell. Valleys with a barrier of under 15 meV between them count as one.", "The highest power factor is sought among the dopings of 10¹⁷ to 10²¹ per cm³ that give the coefficient the carriers' own sign, and leave the Fermi level within 0.5 eV of the gap. At 600 and 900 K it is still rising at one of those limits.", "The remaining notes are on the crystal's structure and ground state.", "The crystal lies 14 meV per atom above another structure of this formula, one from the Materials Project in space group Pna2_1."]}, "run_times": {"this_property": ["r²SCAN+SOC single point with band energies, 2 runs (18 atoms, 45 k-points): 23 s (bands at 54 k-points) and 58 s (bands at 103 k-points) on 16 vCPUs (AMD EPYC).", "BoltzTraP2, band interpolation and Boltzmann transport (18 atoms, 50 bands, 117 irreducible k-points): 11 s on 4 vCPUs (AMD EPYC).", "BoltzTraP2, band interpolation and search for valleys (18 atoms, 50 bands, 117 irreducible k-points): 3 s on 4 vCPUs (AMD EPYC).", "Together these used 23 vCPU-minutes."]}}